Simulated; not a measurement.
{"series": "surface segregation, as the crystal changes (dopant: C; its sublattice: anion sites; face: (001)-2×2; cover: H)", "what_changes": "the crystal", "about": "These values are gathered from the members' own records, and the series may have further members that aren't given here. A pair of members is compared in the methods that have both. The methods disagree on it if two put it in opposite orders, each by more than any stated margin, and it's otherwise too close to tell if one is within that margin. Signs are counted likewise. A percentage is null where the mean size is within the margin. Agreement between methods doesn't show that they're right.", "quantities": [{"quantity": "the segregation energy from a deep layer to the lowest site in the outermost layer of the atoms that it replaces, with any cover left in place, in eV", "methods_and_checks": ["Plane-wave PAW DFT on slabs in the DFT code, with no zero-point terms. The structures were relaxed with r²SCAN+rVV10, and any other method is a single point on those. This sort of step missed our check against measurements. Against 6 measured segregation enthalpies on Si(001) and Ge(001), r²SCAN+rVV10 was off by 0.29 eV on average (53% of their mean size), and too low in 4. On the same structures the error was 0.30 eV (53%) in HSE06-D3(BJ), 0.26 eV (47%) in rev-vdW-DF2, 0.28 eV (51%) in RPBE. Of 9 differences over 0.3 eV between those cases, r²SCAN+rVV10 had the right sign in 8, and was off by 0.39 eV (72%) on average. The references are all one laboratory's, from growth that may not have reached equilibrium, and no compound was checked. RPBE has no dispersion term, so can put a state that dispersion binds, as it does a large adsorbed molecule, far too high. The methods' agreement is therefore also counted without it. "], "members": [{"member": "GaP", "note": "Its own record lists a doubt.", "r²SCAN+rVV10": -0.61, "HSE06-D3(BJ)": -0.94, "rev-vdW-DF2": -0.36, "RPBE": -0.43}, {"member": "InP", "note": "Its own record lists a doubt.", "r²SCAN+rVV10": -0.91, "HSE06-D3(BJ)": -1.22, "rev-vdW-DF2": -0.68, "RPBE": -0.78}], "agreement": {"margin": 0.03, "all methods but RPBE": {"on_each_member's_sign": {"agree": 2, "disagree": 0}, "on_each_pair's_order": {"agree": 1, "disagree": 0}}, "all methods": {"on_each_member's_sign": {"agree": 2, "disagree": 0}, "on_each_pair's_order": {"agree": 1, "disagree": 0}}, "HSE06-D3(BJ) against r²SCAN+rVV10": {"on_each_member's_sign": {"agree": 2, "disagree": 0}, "on_each_pair's_order": {"agree": 1, "disagree": 0}, "mean_difference": -0.32, "mean_absolute_difference_as_percent_of_the_mean_size": 42.1, "mean_absolute_difference_in_changes_between_members_as_percent_of_their_mean_size": 6.7}, "rev-vdW-DF2 against r²SCAN+rVV10": {"on_each_member's_sign": {"agree": 2, "disagree": 0}, "on_each_pair's_order": {"agree": 1, "disagree": 0}, "mean_difference": 0.24, "mean_absolute_difference_as_percent_of_the_mean_size": 31.6, "mean_absolute_difference_in_changes_between_members_as_percent_of_their_mean_size": 6.7}, "RPBE against r²SCAN+rVV10": {"on_each_member's_sign": {"agree": 2, "disagree": 0}, "on_each_pair's_order": {"agree": 1, "disagree": 0}, "mean_difference": 0.155, "mean_absolute_difference_as_percent_of_the_mean_size": 20.4, "mean_absolute_difference_in_changes_between_members_as_percent_of_their_mean_size": 16.7}}}, {"quantity": "the segregation energy from a deep layer to the lowest site in the second outermost layer of the atoms that it replaces, with any cover left in place, in eV", "methods_and_checks": ["Plane-wave PAW DFT on slabs in the DFT code, with no zero-point terms. The structures were relaxed with r²SCAN+rVV10, and any other method is a single point on those. This sort of step missed our check against measurements. Against 6 measured segregation enthalpies on Si(001) and Ge(001), r²SCAN+rVV10 was off by 0.29 eV on average (53% of their mean size), and too low in 4. On the same structures the error was 0.30 eV (53%) in HSE06-D3(BJ), 0.26 eV (47%) in rev-vdW-DF2, 0.28 eV (51%) in RPBE. Of 9 differences over 0.3 eV between those cases, r²SCAN+rVV10 had the right sign in 8, and was off by 0.39 eV (72%) on average. The references are all one laboratory's, from growth that may not have reached equilibrium, and no compound was checked. RPBE has no dispersion term, so can put a state that dispersion binds, as it does a large adsorbed molecule, far too high. The methods' agreement is therefore also counted without it. "], "members": [{"member": "GaP", "note": "Its own record lists a doubt.", "r²SCAN+rVV10": -0.34, "HSE06-D3(BJ)": -0.4, "rev-vdW-DF2": -0.31, "RPBE": -0.36}, {"member": "InP", "note": "Its own record lists a doubt.", "r²SCAN+rVV10": -0.35, "HSE06-D3(BJ)": -0.38, "rev-vdW-DF2": -0.31, "RPBE": -0.38}], "agreement": {"margin": 0.03, "all methods but RPBE": {"on_each_member's_sign": {"agree": 2, "disagree": 0}, "on_each_pair's_order": {"agree": 0, "disagree": 0, "too_close_to_tell": 1}}, "all methods": {"on_each_member's_sign": {"agree": 2, "disagree": 0}, "on_each_pair's_order": {"agree": 0, "disagree": 0, "too_close_to_tell": 1}}, "HSE06-D3(BJ) against r²SCAN+rVV10": {"on_each_member's_sign": {"agree": 2, "disagree": 0}, "on_each_pair's_order": {"agree": 0, "disagree": 0, "too_close_to_tell": 1}, "mean_difference": -0.045, "mean_absolute_difference_as_percent_of_the_mean_size": 13.0, "mean_absolute_difference_in_changes_between_members_as_percent_of_their_mean_size": null}, "rev-vdW-DF2 against r²SCAN+rVV10": {"on_each_member's_sign": {"agree": 2, "disagree": 0}, "on_each_pair's_order": {"agree": 0, "disagree": 0, "too_close_to_tell": 1}, "mean_difference": 0.035, "mean_absolute_difference_as_percent_of_the_mean_size": 10.1, "mean_absolute_difference_in_changes_between_members_as_percent_of_their_mean_size": null}, "RPBE against r²SCAN+rVV10": {"on_each_member's_sign": {"agree": 2, "disagree": 0}, "on_each_pair's_order": {"agree": 0, "disagree": 0, "too_close_to_tell": 1}, "mean_difference": -0.025, "mean_absolute_difference_as_percent_of_the_mean_size": 7.2, "mean_absolute_difference_in_changes_between_members_as_percent_of_their_mean_size": null}}}]}